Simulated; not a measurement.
{"formula": "Mg2TeS", "space_group": "P3m1", "property": "point defect", "of": {"defect": "N on S's site"}, "method": {"name": "r²SCAN+rVV10 supercell at one k-point, searched from several starting structures in PBEsol, corrected for its size, and set against HSE06's band edges", "program": "VASP 6.6.1, with our DFT code for the band edges and the permittivity, and pydefect 0.10.1 for the correction", "known_error": "Twenty-four acceptors' levels were 0.26 eV from measured ones on average, and mostly too deep; formation energies were 0.5 eV off for Schottky and Frenkel pairs, nearly all in halides, and a like calculation of neutral oxygen vacancies was 0.8 eV off."}, "notes": ["Charges from +1 to −1 were calculated, in a supercell of 48 atoms whose images lie 11.0 Å apart. There, at one mean-value k-point, away from Γ, VASP relaxed eight defect structures with PBEsol, and then, with r²SCAN+rVV10, the best at each charge that the defect held. A relaxation stops, often at its first step in the second functional, once it is predicted to gain under 4 meV more in the first or 8 meV in the second, and that gain is counted. One that runs out of steps may have up to 50 meV left. The size correction (after Kumagai and Oba) uses a static permittivity of 7.0 to 7.7 by axis.", "Only the nearest neighbours are listed, so longer bonds may be left out.", "The remaining notes are on the crystal's structure and ground state.", "The gap in r²SCAN+rVV10 is typically 20 to 30% too narrow, by our tests.", "With spin–orbit coupling a gap in r²SCAN+rVV10 is usually too narrow, so it needn't be nearer the real one than the gap without."], "caution": "Some of these results are doubtful; see the notes after them.", "values": {"stable_charges": null, "transition_levels": null, "formation_energy_with_fermi_level_at_valence_band_top_eV": null, "formation_energy_with_fermi_level_in_mid_gap_eV": null}, "structure": {"cell": {"a": 4.275, "c": 6.96}, "sites": [["Mg", "1a", 0, 0, 0], ["Mg", "1b", "1/3", "2/3", 0.4371], ["Te", "1a", 0, 0, 0.5984], ["S", "1b", "1/3", "2/3", 0.0867]], "relaxed_in": "r²SCAN+rVV10", "starting_structure": "a calculated one from the Open Quantum Materials Database"}, "ground_state": {"method": "r²SCAN+rVV10", "program": "our DFT code", "energy_above_hull_meV_per_atom": 91, "magnetic_order": "none"}, "notes_on_the_results": {"notes": ["The band edges are HSE06's, by our DFT code, 2.4 eV apart. Aligned by the mean electrostatic potential, HSE06's valence-band top lies 0.30 eV below r²SCAN+rVV10's, and its conduction-band bottom 0.03 eV above r²SCAN+rVV10's, whose gap is 2.07 eV with the supercell's settings. These values leave out spin–orbit coupling, which narrows the ground state's gap by 0.27 eV. Unless it is said below, a deep level stays put while those edges move, so its depth changes by that edge's shift.", "The defect's levels aren't settled, since at a charge of +1 the whole cell rearranged. Started from the same rearrangement, the perfect supercell gains nothing that matters in PBEsol, so the rearrangement is the defect's own, and reaches too far for this cell.", "The study goes on without counting those runs of the defect, so none of the numbers below is settled. That leaves no calculated state at a charge of +1, though one there may be stable. It may lie far lower, so any formation energy below may be far too high, and any charge beyond those that were calculated is a guess. As the Fermi level rises through the gap, the defect's charge goes from 0 to −1. (0/−1) lies 0.49 eV above the valence-band top and 1.91 eV below the conduction-band bottom: its hole traps itself on and around one Te (one with 4 Mg neighbours), though it is at the point of spreading. That comes from the closed shell's own orbital, counted from the band edge, which avoids the self-interaction that spreads such a carrier. This level moves with that edge, so HSE06's shift is no part of its depth. In our tests a carrier that spreads this far over its neighbours came out 0.2 to 0.3 eV too deep in a cell of the usual size.", "At a charge of −1, it has 4 Mg at 2.02 to 2.07 Å, where S had 4 Mg at 2.44 to 2.54 Å. At a charge of 0 the defect has the trapped hole. 28% of its orbital is on one Te, with 54% in all on five more Te, up to 7.4 Å away. The first Te's 4 bonds to Mg, of 2.72 to 2.89 Å, lengthen by between 0.00 and 0.17 Å.", "Formation energy, not settled: 1.14 eV with the Fermi level in mid-gap (1.86 eV at the valence-band top and −0.06 eV at the conduction-band bottom), under the conditions of growth that favour the defect most, with chemical potentials, counted from the elements at 0 K, of −1.03 eV for N and −2.48 eV for S, in equilibrium with N₂ gas at 1000 K and 1 bar, solid MgS from the Materials Project and solid Mg₃N₂ from the Materials Project. Where the energy is below zero, the defect would form until it had moved the Fermi level. These energies put the crystal 91 meV per atom above its competing phases of other formulas, so it is taken as level with them, which narrows the chemical potentials' range or fixes them.", "At a charge of 0 the defect can capture an electron from the conduction-band bottom, which frees 1.91 eV. Its luminescence isn't settled, since its levels aren't, so these numbers are only for information. The atoms then move, by 3.1 amu^½ Å in mass-weighted distance, and give 0.38 eV to phonons, so the emission peaks at 1.54 eV. Of that relaxation, 0.13 eV is the correction for the cell's size, mostly for the ions' polarisation beyond it. The motion and its forces are only those within the cell. By the forces that set off that motion, the phonons' mean energy is 30 meV, and so the Huang–Rhys factor is 12. That makes the band 0.25 eV wide at half its height in the cold, and 0.35 eV at 300 K. The two states' parabolas cross 1.6 eV up, which is the classical barrier to capture without light. Any error in HSE06's gap passes into these energies.", "At a charge of +1 at least one starting structure didn't settle, or rearranged the whole cell, and is left out.", "These further numbers aren't settled. A state at a charge of +1 isn't counted, since the whole cell rearranged. If it is counted, then by r²SCAN+rVV10's own states, at +1, 0 and −1, without the trapped one, the uncounted state at a charge of +1 misses being stable by 0.50 eV.", "The remaining notes are on the crystal's structure and ground state.", "Another structure of this formula, one from Alexandria in space group I-42d, lies 35 meV per atom below the crystal."]}, "run_times": {"this_property": ["Our DFT code, r²SCAN single point, 2 runs (4 atoms): 9 s (108 k-points) and 10 s (450 k-points) on 4 vCPUs (AMD EPYC).", "Our DFT code, r²SCAN single point with band energies, 2 runs (4 atoms, 108 k-points): 6 s (bands at 3 k-points) and 11 s (bands at 69 k-points) on 4 vCPUs (AMD EPYC).", "Our DFT code, HSE06 single point (4 atoms, 108 k-points): 23 s on 16 vCPUs (Intel Xeon).", "Our DFT code, r²SCAN single point with band energies (4 atoms, 240 k-points, bands at 4 k-points): 4 s on 4 vCPUs (Intel Xeon).", "Our DFT code, r²SCAN DFPT Γ-point phonons, permittivity and Born charges with their ground state (4 atoms, 196 k-points, further k-points of its own for the field's response): 49 s on 4 vCPUs (Intel Xeon).", "pydefect, finite-size charge corrections, 16 runs: 1 to 3 s each on 4 vCPUs (AMD EPYC), summing to 39 s.", "Its runs, timed or not, include those on the perfect crystal, and any on an element, but not those behind its hull of competing phases."]}}